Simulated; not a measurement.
{"formula": "Sr6RhPd", "space_group": "C2/m", "property": "optical response and colour of a metal", "method": {"name": "r²SCAN+rVV10", "program": "dft", "known_error": "In our tests on 21 metals, its reflectance near 633 nm missed the measured one by 4 percentage points in the median, but by 19 to 28 in copper, TiN and AuAl₂, and in an earlier test by 38 in VN."}, "notes": ["The spectrum is that of independent particles, without local fields or spin–orbit coupling. The free electrons' damping isn't calculated, but taken as 0.1 eV. The transitions between bands are smeared by 0.1 eV, and their lifetimes, which would smooth peaks and dips, are left out.", "A reflectance is a flat surface's at normal incidence, and the colour is that of its mirror reflection in daylight. They and ε are means over polarisations. The film is free-standing and has that mean ε, and the sunlight is AM1.5G. The sphere is far smaller than the wavelength, and a value for a range is a mean over photon energy.", "Local fields would change ε most for light polarised perpendicular to its layers.", "The lowest plasmon is taken as the first energy at which ε₁ rises through zero with an ε₂ under 2, or under 5 if that zero is sharp. The strongest peak of energy loss can lie far higher."], "structure": {"cell": {"a": 7.41, "b": 12.726, "c": 7.406, "beta": 107.61}, "sites": [["Sr", "4i", 0.2479, 0, 0.7555], ["Sr", "8j", 0.2423, 0.1584, 0.2452], ["Rh", "2a", 0, 0, 0], ["Pd", "2d", 0, 0.5, 0.5]], "relaxed_in": "r²SCAN+rVV10", "starting_structure": "a calculated one from the Alexandria database"}, "values": {"unscreened_plasma_energy_of_free_electrons_eV": 2.45, "least_unscreened_plasma_energy_over_polarisations_eV": 2.21, "polarisation_of_plasmon_and_onset": "in the direction in which the crystal conducts best", "lowest_plasmon_eV": 5.49, "interband_onset_eV": null, "reflectance_percent": {"450 nm": 43, "550 nm": 58, "633 nm": 59, "650 nm": 58}, "permittivity_at_633_nm": {"ε1": -6.0, "ε2": 9.0}, "interband_ε2": {"0.5 eV": 53, "0.75 eV": 43, "1 eV": 27, "1.25 eV": 19, "1.5 eV": 14, "2 eV": 8.6, "3 eV": 4.7, "5 eV": 1.6}, "plasmonic_quality_−ε1/ε2_at_633_nm": 0.67, "colour_CIELAB": {"L*": 80, "a*": -2, "b*": 14, "C*": 15}, "sunlight_absorbed_by_an_opaque_piece_percent": 41, "daylight_through_a_10_nm_film_percent": 52, "width_of_hyperbolic_range_eV": 0.0, "absorption_of_a_small_sphere_in_water_um2_per_um3": {"400 to 700 nm": 44, "700 to 1350 nm": 8.3}, "mean_interband_ε2_from_800_to_2500_nm": 30}, "ground_state": {"method": "r²SCAN+rVV10", "program": "dft", "energy_above_hull_meV_per_atom": 20, "magnetic_order": "none"}, "notes_on_the_results": {"notes": ["The free electrons' plasma energy is 2.45 eV (2.8 at 53° from c, 2.3 along b and 2.2 at 36° from a). The plasmon is given for light polarised in the direction in which the crystal conducts best. With the transitions between bands, the lowest plasmon lies at 5.49 eV, where that polarisation's ε₁ rises through zero and ε₂, with the free electrons' part, is 1.3.", "Up to 8 eV, the mean ε₂ of the transitions between bands has a local peak of 2.0 at 7.0 eV. For light polarised in the direction in which the crystal conducts best, the ε₂ of the transitions between bands is already over 1 at 0.3 eV, the lowest energy that is looked at, so no onset is given. A clear window, in which it stays under 1 just above the plasmon, is looked for only where the plasmon lies under 5 eV.", "At 633 nm, depending on the polarisation, the reflectance runs from 54 to 62%, a contrast of 8 points.", "Between 0.5 and 5 eV, a small sphere of it in water absorbs with its most prominent peak at 4.31 eV, where its cross-section for each volume is 106 μm² per μm³ and ε is −1.7 + 2.7i for the polarisation that absorbs most. The sphere's plasmon needs ε₁ near −3.5 and a small ε₂.", "From 7.54 eV to 7.88 eV, ε₁ is negative for one polarisation and positive for another, and that is the widest of several such stretches. But to count as hyperbolic it has to be larger in size than ε₂ in both, and no such range is 0.05 eV wide. Within that stretch it comes nearest at 7.76 eV, where ε is −0.29 + 1.7i at 48° from a and 0.10 + 1.4i along b."]}, "run_times": {"this_property": ["r²SCAN+rVV10 single point with independent-particle optics (8 atoms, 192 k-points, 96-point k-mesh for the optics, 175 bands, k·p interpolation between the k-points): 43 s on 16 vCPUs (AMD EPYC)."]}}